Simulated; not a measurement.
{"title": "On bare Cr₂O₃(01-12), one Cr atom takes 1 CH₃COO", "sort": "removal by an acid", "process": "A model of a step in thermal atomic layer etching. Materials and reagents are varied systematically, so this pair needn't be a known or workable etch.", "surface": "bare Cr₂O₃(01-12). The reacting atom is one of the top Cr atoms, chosen for its low coordination. It starts with 5 O as neighbours.", "notation": "Each energy is that of its equation's right side less the left, so it's negative where energy is released. What isn't in square brackets is a gas.", "series": [{"series": "On oxides, a metal atom takes 1 CH₃COO", "what_changes": "the surface", "here": "bare Cr₂O₃(01-12)"}, {"series": "On bare Cr₂O₃(01-12), one Cr atom takes 1 of an anionic ligand", "what_changes": "the ligand", "here": "CH₃COO"}, {"series": "On bare Cr₂O₃(01-12), one Cr atom takes one CH₃COO after another", "what_changes": "their number", "here": 1}], "method": {"slab": "The slab was cut from the crystal, at r²SCAN+rVV10's lattice, as a stoichiometric and nonpolar one whose ending the learned potential PET-MAD chose. Both its sides were relaxed in r²SCAN+rVV10 before its lowest atoms were held. Its ions start in high spin, in an antiferromagnetic order. The searches for lower electronic states keep that order, and no Hubbard U is used. For this record DFT relaxed all but the 40 held atoms of the slab's 150 (Cr₆₀O₉₀), in a periodic cell of 11.22 by 11.79 Å at 86° (1.32 nm²) that is 30 Å high.", "dft": "Plane-wave PAW DFT in our DFT code, with a cutoff of 570 eV (around which the plane waves fade out), the Γ point alone, Gaussian smearing of 0.02 eV and a dipole correction. Each gas is one molecule in a box, at the same cutoff. Structures were converged on r²SCAN+rVV10's own forces, to 0.03 eV/Å unless a doubt says otherwise, by our optimiser, in which a learned potential only chooses the next point. Each energy is then a single point with a search for lower electronic states, magnetic ones included. The values in HSE06-D3(BJ), rev-vdW-DF2, RPBE and ωB97M-V are such single points on r²SCAN+rVV10's structures, and not those methods' own minima or saddles. RPBE has no dispersion term, so can put a state that dispersion binds, as it does a large adsorbed molecule, far too high.", "search": "Each changed surface was searched with the potential PET-MAD-S 1.6, learned from r²SCAN without spin, with D3(BJ) added, in 432 relaxations from random starts, short hot dynamics, ligands placed anew, hops of anions and hops of protons. That potential was shown Ga in place of Cr. The lowest forms were then annealed and ranked again by a second learned potential, for further starts. Only forms in which every ligand is whole and bonded to the reacting atom, and no other metal atom has moved by over 1.6 Å, were counted. Those counts include a deeper search, from new starts and with more moves of anions, for the surface with 1 CH₃COO on its Cr atom and 1 H on its O atoms. Molecules' shapes and spins were searched with the learned potential OrbMol-v2. DFT relaxed the lowest one or few of each, and its own lowest is given. A lower form may exist."}, "known_errors": ["This sort missed our check against whether acetylacetone etches oxide powders continuously, a little or not at all, which tests only an order. Over 9 cases, the energy of an atom's whole removal from one flat face in r²SCAN+rVV10 put 7 of 20 like pairs (35%) in the measured order, where the mark was 75% and chance gives 50%. So these energies alone don't tell which oxides an acid etches. No other acid was tested. Split afterwards, 4 of 6 pairs of one valence were right, but only 3 of the other 14. The likely reason is that these energies lack the entropy of the gas that is used up, and so favour a metal that takes more ligands.", "A search with twice the effort and another seed led DFT to a form of one of the changed surfaces over 0.1 eV lower in 11 of 46 repeated cases (by up to 1.33 eV). Those repeats were made without any deeper search. On halides, slabs with 1.5 to 2.1 times the atoms changed 12 cases' energies by 0.076 eV on average (2.1% of their mean size), and by at most 0.22. VASP, on the same structures and where it found the same total moments, changed 26 cases' energies by 0.035 eV on average (1.3% of their mean size), and by at most 0.18. A finer k-mesh changed 24 cases' energies by 0.007 eV on average (0.2% of their mean size), and by at most 0.08.", "With two or more ligands on the atom, one search alone can miss a far lower form. ", "Molecules and crystals passed our check of the changes between like cases, against measured or tabulated enthalpies, which include the vibrations that these energies lack. r²SCAN+rVV10's mean errors, with their shares of the enthalpies' mean size, were 0.17 eV (5%) for 19 sublimations of halides, 0.10 eV (9%) for 13 gaseous dimers and adducts, 0.31 eV (33%) for 9 gas reactions that each exchange two to four F for Cl (half of it from InF₃ alone) and 0.33 eV (35%) for 4 reactions that form gaseous acetylacetonates. In the first two groups its values mostly lie above the enthalpies. On r²SCAN+rVV10's structures the four shares were 4, 8, 50 and 52% in HSE06-D3(BJ); 11, 10, 39 and 46% in rev-vdW-DF2; 43, 42, 41 and 53% in RPBE; 4, 5, 35 and 24% in ωB97M-V.", "Energies are electronic ones, extrapolated to no smearing, with no zero-point, thermal or entropy terms and no spin–orbit coupling. They hold for this slab and coverage, and the slab's size wasn't varied for this case.", "These are differences between minima. No barrier was calculated, nor any decomposition of the ligands, and each gas is the one written molecule, though some would condense or form larger ones."], "values": [{"quantity": "energy to take up the last ligand from its acid", "definition": "[the starting surface] + CH₃COOH → [the surface with 1 CH₃COO on its Cr atom and 1 H on its O atoms]", "eV": {"r²SCAN+rVV10": -2.75, "HSE06-D3(BJ)": -2.64, "rev-vdW-DF2": -2.26, "RPBE": -1.27, "ωB97M-V": -2.86}, "agreement": "The 4 methods with dispersion agree on the sign, and span 0.60 eV, or 22% of r²SCAN+rVV10's value. RPBE, without dispersion, has the same sign as r²SCAN+rVV10."}], "states": {"about": "All of these are r²SCAN+rVV10's, unless a key names another method. An atom's number is its place in the cell, and a bonded neighbour is any atom within about 1.3 times the sum of the covalent radii. Atoms' moments are Hirshfeld's. A slab's gap and edges are those of the whole thin slab at its k-points, surface states and underside included, so they aren't the material's own. The dipole is the whole cell's, and is positive where its positive end is on top. Numbers differ from state to state. Positions are those of the reacting atom, its ligands and their bonded neighbours, or of the atoms around a vacancy, with the vacuum along +z.", "each": [{"state": "the starting surface", "formula": "Cr₆₀O₉₀", "bonded_neighbours_Å": {"Cr60": "O133 1.88, O130 1.92, O131 1.94, O117 1.98, O127 2.04"}, "bonds_that_tie_it_to_the_surface_Å": {"Cr60": [1.88, 1.92, 1.94, 1.98, 2.04]}, "bader_charges_e": {"Cr60": 1.8}, "moments_muB": {"cell": 0.0, "Cr60": 2.66, "sizes on the other Cr": "2.56 to 2.66"}, "gap_eV": {"r²SCAN+rVV10": 1.7, "HSE06-D3(BJ)": 3.54}, "band_edges_from_the_vacuum_eV": {"r²SCAN+rVV10": {"highest_filled": -5.16, "lowest_empty": -3.45}, "HSE06-D3(BJ)": {"highest_filled": -6.39, "lowest_empty": -2.85}}, "dipole_e_Å": 0.0, "positions_Å": "Cr60 1.31 7.80 14.93; O117 2.99 8.68 14.37; O127 2.21 6.06 14.37; O130 0.54 7.76 13.18; O131 -0.12 6.57 15.38; O133 0.35 9.36 15.38"}, {"state": "the surface with 1 CH₃COO on its Cr atom and 1 H on its O atoms", "formula": "Cr₆₀C₂H₄O₉₂", "other_starts_relaxed_by_dft_lie_higher_by_eV": [0.0, 0.13, 0.33], "bonded_neighbours_Å": {"Cr60": "O133 1.91, O117 1.94, O151 1.99, O130 2.02, O127 2.03, O131 2.05", "H158": "O131 0.98"}, "bonds_that_tie_it_to_the_surface_Å": {"Cr60": [1.91, 1.94, 2.02, 2.03, 2.05]}, "ligands'_bonds_to_metal_atoms_Å": ["CH₃COO: O151–Cr60 1.99, O154–Cr57 2.04"], "rise_from_its_starting_place_Å": 0.1, "bader_charges_e": {"Cr60": 1.86, "O151": -1.23, "O154": -1.28, "sum over the ligands": -0.69}, "moments_muB": {"cell": 0.0, "Cr60": 2.64, "sizes on the other Cr": "2.55 to 2.66"}, "gap_eV": {"r²SCAN+rVV10": 1.44, "HSE06-D3(BJ)": 3.2}, "band_edges_from_the_vacuum_eV": {"r²SCAN+rVV10": {"highest_filled": -4.89, "lowest_empty": -3.45}, "HSE06-D3(BJ)": {"highest_filled": -6.1, "lowest_empty": -2.91}}, "dipole_e_Å": 0.13, "positions_Å": "Cr57 2.36 4.23 15.04; Cr60 1.43 7.79 15.03; O117 3.01 8.69 14.35; O127 2.21 6.06 14.29; O130 0.55 7.75 13.21; O131 -0.15 6.54 15.44; O133 0.38 9.35 15.38; O151 2.17 7.36 16.83; C152 2.38 6.19 17.25; C153 3.33 6.00 18.39; O154 1.81 5.14 16.78; H155 3.70 6.96 18.76; H156 2.85 5.43 19.18; H157 4.16 5.40 18.01; H158 0.18 5.88 16.08"}, {"state": "CH₃COOH", "formula": "C₂H₄O₂", "bonded_neighbours_Å": {"H1": "O2 0.97"}, "bader_charges_e": {"H1": 0.59, "O5": -1.23}}]}, "run_times": ["r²SCAN+rVV10 relaxation in our DFT code, with the learned potential PET-MAD choosing the steps, 5 runs (150 to 158 atoms): 341 to 1,413 s each on 16 vCPUs (AMD EPYC, Intel Xeon).", "r²SCAN+rVV10 single point in our DFT code, with a search for lower electronic states, 5 runs (150 to 158 atoms): 132 to 597 s each on 16 vCPUs (AMD EPYC, Intel Xeon, Intel Xeon 6975P-C).", "search for low forms with the learned potential PET-MAD and D3(BJ), 4 runs (152 to 158 atoms): 1,529 to 3,098 s each on 16 vCPUs (AMD EPYC, Intel Xeon).", "search for low forms with the learned potential PET-MAD and D3(BJ) (150 atoms): 2,952 s on 32 vCPUs (AMD EPYC).", "rev-vdW-DF2 single point in our DFT code, with a search for lower electronic states, 2 runs (150 to 158 atoms): 69 to 175 s each on 16 vCPUs (AMD EPYC, Intel Xeon 6975P-C).", "RPBE single point in our DFT code, with a search for lower electronic states, 2 runs (150 to 158 atoms): 64 to 187 s each on 16 vCPUs (AMD EPYC, Intel Xeon).", "HSE06-D3(BJ) single point in our DFT code, with a search for lower electronic states (150 atoms): 34 s on one H200.", "ωB97M-V single point in our DFT code, with a search for lower electronic states (150 atoms): 69 s on one H200.", "anneals by molecular dynamics, and relaxations with a learned potential, and not DFT (158 atoms): 70 s on one shared H100.", "HSE06-D3(BJ) single point in our DFT code, with a search for lower electronic states (158 atoms): 30 s on one H100.", "ωB97M-V single point in our DFT code, with a search for lower electronic states (158 atoms): 81 s on one H100.", "search for a molecule's low forms with the learned potential OrbMol-v2 (8 atoms): 14 s on 8 vCPUs (Intel Xeon).", "r²SCAN+rVV10 relaxation of a molecule in our DFT code, with the learned potential OrbMol-v2 choosing the steps (8 atoms): 18 s on 16 vCPUs (AMD EPYC).", "r²SCAN+rVV10 single point of a molecule in our DFT code, with a search for lower electronic states (8 atoms): 40 s on 8 vCPUs (AMD EPYC).", "rev-vdW-DF2 single point of a molecule in our DFT code, with a search for lower electronic states (8 atoms): 25 s on 8 vCPUs (AMD EPYC).", "RPBE single point of a molecule in our DFT code, with a search for lower electronic states (8 atoms): 12 s on 8 vCPUs (AMD EPYC).", "HSE06-D3(BJ) single point of a molecule in our DFT code, with a search for lower electronic states (8 atoms): 28 s on 8 vCPUs (AMD EPYC).", "ωB97M-V single point of a molecule in our DFT code, with a search for lower electronic states (8 atoms): 117 s on 8 vCPUs (AMD EPYC)."]}